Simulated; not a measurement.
{"formula": "CaZrNbIr2", "space_group": "I-4m2", "property": "optical response and colour of a metal", "method": {"name": "r²SCAN", "program": "dft", "known_error": "In our tests on 21 metals, its reflectance near 633 nm missed the measured one by 4 percentage points in the median, but by 19 to 28 in copper, TiN and AuAl₂, and in an earlier test by 38 in VN."}, "notes": ["The spectrum is that of independent particles, without local fields or spin–orbit coupling. The free electrons' damping isn't calculated, but taken as 0.1 eV. The transitions between bands are smeared by 0.1 eV, and their lifetimes, which would smooth peaks and dips, are left out.", "A reflectance is a flat surface's at normal incidence, and the colour is that of its mirror reflection in daylight. They and ε are means over polarisations. The film is free-standing and has that mean ε, and the sunlight is AM1.5G. The sphere is far smaller than the wavelength, and a value for a range is a mean over photon energy.", "The lowest plasmon is taken as the first energy at which ε₁ rises through zero with an ε₂ under 2, or under 5 if that zero is sharp. The strongest peak of energy loss can lie far higher. Over 8 eV ε₁ often grazes zero, so the plasmon can be many eV wide, and another zero could have counted. Its energy hasn't been tested against measurement."], "values": {"unscreened_plasma_energy_of_free_electrons_eV": 3.41, "least_unscreened_plasma_energy_over_polarisations_eV": 3.33, "polarisation_of_plasmon_and_onset": "none, as they are those of the mean ε", "lowest_plasmon_eV": 13.02, "interband_onset_eV": null, "reflectance_percent": {"450 nm": 42, "550 nm": 39, "633 nm": 41, "650 nm": 42}, "permittivity_at_633_nm": {"ε1": 3.7, "ε2": 11}, "interband_ε2": {"0.5 eV": 46, "0.75 eV": 35, "1 eV": 30, "1.25 eV": 17, "1.5 eV": 14, "2 eV": 11, "3 eV": 12, "5 eV": 14}, "colour_CIELAB": {"L*": 69, "a*": 2, "b*": -2, "C*": 3}, "sunlight_absorbed_by_an_opaque_piece_percent": 51, "daylight_through_a_10_nm_film_percent": 36, "width_of_hyperbolic_range_eV": 0.0, "absorption_of_a_small_sphere_in_water_um2_per_um3": {"400 to 700 nm": 14, "700 to 1350 nm": 7.2}, "mean_interband_ε2_from_800_to_2500_nm": 27}, "structure": {"cell": {"a": 4.498, "c": 10.596}, "sites": [["Ca", "2a", 0, 0, 0], ["Zr", "2c", 0, 0.5, 0.25], ["Nb", "2d", 0, 0.5, 0.75], ["Ir", "4e", 0, 0, 0.3792]], "relaxed_in": "r²SCAN", "starting_structure": "a calculated one from the Open Quantum Materials Database"}, "ground_state": {"method": "r²SCAN", "program": "dft", "energy_above_hull_meV_per_atom": 6, "magnetic_order": "none"}, "notes_on_the_results": {"notes": ["The free electrons' plasma energy is 3.41 eV (3.3 across c and 3.6 along c). The mean ε₁ first rises through zero at 1.42 eV, but with an ε₂ of 15 that is too damped to count as a plasmon. The lowest zero that is sharp, or has little loss, is the plasmon at 13.02 eV.", "Up to 8 eV, the mean ε₂ of the transitions between bands has a local peak of 15 at 4.2 eV. It is already over 1 at 0.3 eV, the lowest energy that is looked at, so no onset is given. A clear window, in which it stays under 1 just above the plasmon, is looked for only where the plasmon lies under 5 eV.", "At 633 nm, by axis, ε is 5.7 + 11i across c and −0.47 + 12i along c. Depending on the polarisation, it reflects 38% across c and 47% along c, a contrast of 9 points.", "The absorption of a small sphere of it in water has no strong, clear peak between 0.5 and 5 eV, but rises to 37 μm² per μm³ by 5 eV. The sphere's plasmon needs ε₁ near −3.5 and a small ε₂.", "From 1.31 eV to 1.97 eV, ε₁ is negative for one polarisation and positive for another, and that is the widest of several such stretches. But to count as hyperbolic it has to be larger in size than ε₂ in both, and no such range is 0.05 eV wide. Within that stretch it comes nearest at 1.80 eV, where ε is 5.4 + 13i across c and −4.4 + 15i along c."]}, "run_times": {"this_property": ["r²SCAN single point with independent-particle optics (5 atoms, 576 k-points, 91 bands, k·p interpolation between the k-points): 53 s on 4 vCPUs (AMD EPYC)."]}}